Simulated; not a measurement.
{"series": "The ions of RuOₙ(OH)2, in the gas", "what_changes": "the number of O ligands, n", "about": "These values are gathered from the members' own records, and the series may have further members that aren't given here. A pair of members is compared in the methods that have both. The methods disagree on it if two put it in opposite orders, each by more than any stated margin, and it's otherwise too close to tell if one is within that margin. Signs are counted likewise. A percentage is null where the mean size is within the margin. Agreement between methods doesn't show that they're right.", "quantities": [{"quantity": "the vertical ionisation energy, in eV", "methods_and_checks": ["Single points in PySCF, in a triple-zeta basis with diffuse functions (quadruple zeta for CCSD(T)), on ωB97X-D3(BJ) structures, with a shared spin–orbit shift and, unless the value is vertical, zero-point energy. A member may never have been made. The check that follows covers only the members that are marked as within it. On 24 measured vertical ionisation energies of transition metals' compounds (d⁰ and d¹⁰ halides and oxides, metallocenes and two carbonyls), ωB97M-V is off by a mean of 0.22 eV (2.3%), which passes the limit of 5% that was set beforehand, as do its trends."], "members": [{"member": "Ru(OH)2", "ωB97M-V": 9.08, "PBE0-D3(BJ)": 9.05, "r²SCAN-D4": 8.82, "B2GP-PLYP-D3(BJ)": 9.11, "CCSD(T)": 9.18}, {"member": "RuO(OH)2", "note": "The methods disagree on the spin of RuO(OH)2: the singlet is lower in ωB97M-V, by up to 0.05 eV. The relaxed RuO(OH)2 is taken as the triplet in every method. In the reference determinant of CCSD(T), RuO(OH)2⁺ at the neutral's structure is a mixture of spins (⟨S²⟩ is 1.06, against 0.75 for a pure doublet), which makes CCSD(T) and B2GP-PLYP-D3(BJ) less sure.", "ωB97M-V": 9.68, "PBE0-D3(BJ)": 9.61, "r²SCAN-D4": 9.29, "B2GP-PLYP-D3(BJ)": 10.09, "CCSD(T)": 9.4}, {"member": "RuO2(OH)2", "note": "ωB97M-V is 0.39 eV from CCSD(T) for this value, so the main value is unsure. The double hybrid lies 0.77 eV outside the other functionals' range for this value. Either side may be wrong, as where one determinant describes a species badly. Its own record has more doubts.", "ωB97M-V": 10.68, "PBE0-D3(BJ)": 10.38, "r²SCAN-D4": 9.94, "B2GP-PLYP-D3(BJ)": 11.45, "CCSD(T)": 10.28}], "agreement": {"margin": 0.05, "all methods": {"on_each_member's_sign": {"agree": 3, "disagree": 0}, "on_each_pair's_order": {"agree": 3, "disagree": 0}}, "PBE0-D3(BJ) against ωB97M-V": {"on_each_member's_sign": {"agree": 3, "disagree": 0}, "on_each_pair's_order": {"agree": 3, "disagree": 0}, "mean_difference": -0.133, "mean_absolute_difference_as_percent_of_the_mean_size": 1.4, "mean_absolute_difference_in_changes_between_members_as_percent_of_their_mean_size": 16.9}, "r²SCAN-D4 against ωB97M-V": {"on_each_member's_sign": {"agree": 3, "disagree": 0}, "on_each_pair's_order": {"agree": 3, "disagree": 0}, "mean_difference": -0.463, "mean_absolute_difference_as_percent_of_the_mean_size": 4.7, "mean_absolute_difference_in_changes_between_members_as_percent_of_their_mean_size": 30.0}, "B2GP-PLYP-D3(BJ) against ωB97M-V": {"on_each_member's_sign": {"agree": 3, "disagree": 0}, "on_each_pair's_order": {"agree": 3, "disagree": 0}, "mean_difference": 0.403, "mean_absolute_difference_as_percent_of_the_mean_size": 4.1, "mean_absolute_difference_in_changes_between_members_as_percent_of_their_mean_size": 46.3}, "CCSD(T) against ωB97M-V": {"on_each_member's_sign": {"agree": 3, "disagree": 0}, "on_each_pair's_order": {"agree": 3, "disagree": 0}, "mean_difference": -0.193, "mean_absolute_difference_as_percent_of_the_mean_size": 2.6, "mean_absolute_difference_in_changes_between_members_as_percent_of_their_mean_size": 31.3}}}, {"quantity": "the adiabatic ionisation energy, in eV", "methods_and_checks": ["Single points in PySCF, in a triple-zeta basis with diffuse functions (quadruple zeta for CCSD(T)), on ωB97X-D3(BJ) structures, with a shared spin–orbit shift and, unless the value is vertical, zero-point energy. A member may never have been made. Each ion has the lowest form that any start reached. Other isomers weren't searched for, and may lie lower. The check that follows covers only the members that are marked as within it. On 23 measured adiabatic ionisation energies of transition metals' compounds (small oxides, carbonyls, Cp compounds and three monofluorides), ωB97M-V is off by a mean of 0.22 eV (2.9%), which passes the limit of 5% that was set beforehand, as do its trends."], "members": [{"member": "Ru(OH)2", "note": "The doublet of Ru(OH)2⁺ lies too close to its quartet to be sure of its spin.", "ωB97M-V": 8.68, "PBE0-D3(BJ)": 8.61, "r²SCAN-D4": 8.43, "B2GP-PLYP-D3(BJ)": 8.63, "CCSD(T)": 8.74}, {"member": "RuO(OH)2", "note": "The methods disagree on the spin of RuO(OH)2: the singlet is lower in ωB97M-V, by up to 0.05 eV. The relaxed RuO(OH)2 is taken as the triplet in every method. In the reference determinant of B2GP-PLYP-D3(BJ), RuO(OH)2⁺ is a mixture of spins (⟨S²⟩ is 1.00, against 0.75 for a pure doublet), which makes B2GP-PLYP-D3(BJ) less sure.", "ωB97M-V": 9.3, "PBE0-D3(BJ)": 9.24, "r²SCAN-D4": 9.01, "B2GP-PLYP-D3(BJ)": 9.36, "CCSD(T)": 9.11}, {"member": "RuO2(OH)2", "note": "In the reference determinant of B2GP-PLYP-D3(BJ), RuO2(OH)2⁺ is a mixture of spins (⟨S²⟩ is 1.16, against 0.75 for a pure doublet), which makes B2GP-PLYP-D3(BJ) less sure.", "ωB97M-V": 10.28, "PBE0-D3(BJ)": 9.97, "r²SCAN-D4": 9.66, "B2GP-PLYP-D3(BJ)": 10.8, "CCSD(T)": 10.16}], "agreement": {"margin": 0.05, "all methods": {"on_each_member's_sign": {"agree": 3, "disagree": 0}, "on_each_pair's_order": {"agree": 3, "disagree": 0}}, "PBE0-D3(BJ) against ωB97M-V": {"on_each_member's_sign": {"agree": 3, "disagree": 0}, "on_each_pair's_order": {"agree": 3, "disagree": 0}, "mean_difference": -0.147, "mean_absolute_difference_as_percent_of_the_mean_size": 1.6, "mean_absolute_difference_in_changes_between_members_as_percent_of_their_mean_size": 15.6}, "r²SCAN-D4 against ωB97M-V": {"on_each_member's_sign": {"agree": 3, "disagree": 0}, "on_each_pair's_order": {"agree": 3, "disagree": 0}, "mean_difference": -0.387, "mean_absolute_difference_as_percent_of_the_mean_size": 4.1, "mean_absolute_difference_in_changes_between_members_as_percent_of_their_mean_size": 23.1}, "B2GP-PLYP-D3(BJ) against ωB97M-V": {"on_each_member's_sign": {"agree": 3, "disagree": 0}, "on_each_pair's_order": {"agree": 3, "disagree": 0}, "mean_difference": 0.177, "mean_absolute_difference_as_percent_of_the_mean_size": 2.2, "mean_absolute_difference_in_changes_between_members_as_percent_of_their_mean_size": 35.6}, "CCSD(T) against ωB97M-V": {"on_each_member's_sign": {"agree": 3, "disagree": 0}, "on_each_pair's_order": {"agree": 3, "disagree": 0}, "mean_difference": -0.0833, "mean_absolute_difference_as_percent_of_the_mean_size": 1.3, "mean_absolute_difference_in_changes_between_members_as_percent_of_their_mean_size": 15.6}}}, {"quantity": "the adiabatic electron affinity, in eV", "methods_and_checks": ["Single points in PySCF, in a triple-zeta basis with diffuse functions (quadruple zeta for CCSD(T)), on ωB97X-D3(BJ) structures, with a shared spin–orbit shift and, unless the value is vertical, zero-point energy. A member may never have been made. Each ion has the lowest form that any start reached. Other isomers weren't searched for, and may lie lower. The check that follows covers only the members that are marked as within it. On 36 measured adiabatic electron affinities of transition metals' compounds (mostly oxides and carbonyls, with only two halides), ωB97M-V is off by a mean of 0.20 eV (9.8%), which passes the limit of 12% that was set beforehand, as do its trends."], "members": [{"member": "Ru(OH)2", "ωB97M-V": 1.57, "PBE0-D3(BJ)": 1.39, "r²SCAN-D4": 1.46, "B2GP-PLYP-D3(BJ)": 1.58, "CCSD(T)": 1.64}, {"member": "RuO(OH)2", "note": "The methods disagree on the spin of RuO(OH)2: the singlet is lower in ωB97M-V, by up to 0.05 eV. The relaxed RuO(OH)2 is taken as the triplet in every method.", "ωB97M-V": 2.15, "PBE0-D3(BJ)": 1.96, "r²SCAN-D4": 1.89, "B2GP-PLYP-D3(BJ)": 2.06, "CCSD(T)": 2.2}, {"member": "RuO2(OH)2", "ωB97M-V": 2.71, "PBE0-D3(BJ)": 2.54, "r²SCAN-D4": 2.32, "B2GP-PLYP-D3(BJ)": 2.18, "CCSD(T)": 2.42}], "agreement": {"margin": 0.05, "all methods": {"on_each_member's_sign": {"agree": 3, "disagree": 0}, "on_each_pair's_order": {"agree": 3, "disagree": 0}}, "PBE0-D3(BJ) against ωB97M-V": {"on_each_member's_sign": {"agree": 3, "disagree": 0}, "on_each_pair's_order": {"agree": 3, "disagree": 0}, "mean_difference": -0.18, "mean_absolute_difference_as_percent_of_the_mean_size": 8.4, "mean_absolute_difference_in_changes_between_members_as_percent_of_their_mean_size": 1.8}, "r²SCAN-D4 against ωB97M-V": {"on_each_member's_sign": {"agree": 3, "disagree": 0}, "on_each_pair's_order": {"agree": 3, "disagree": 0}, "mean_difference": -0.253, "mean_absolute_difference_as_percent_of_the_mean_size": 11.8, "mean_absolute_difference_in_changes_between_members_as_percent_of_their_mean_size": 24.6}, "B2GP-PLYP-D3(BJ) against ωB97M-V": {"on_each_member's_sign": {"agree": 3, "disagree": 0}, "on_each_pair's_order": {"agree": 3, "disagree": 0}, "mean_difference": -0.203, "mean_absolute_difference_as_percent_of_the_mean_size": 9.8, "mean_absolute_difference_in_changes_between_members_as_percent_of_their_mean_size": 47.4}, "CCSD(T) against ωB97M-V": {"on_each_member's_sign": {"agree": 3, "disagree": 0}, "on_each_pair's_order": {"agree": 3, "disagree": 0}, "mean_difference": -0.0567, "mean_absolute_difference_as_percent_of_the_mean_size": 6.4, "mean_absolute_difference_in_changes_between_members_as_percent_of_their_mean_size": 31.6}}}, {"quantity": "the peak of the total cross section for ionisation by electrons, in Å²", "methods_and_checks": ["The binary-encounter-Bethe (BEB) model, on PySCF's Hartree–Fock orbitals with its threshold moved to DFT's ionisation energy, or on G₀W₀'s levels from ωB97X-D3(BJ). Both have core potentials beyond Ne. On 1 measured peak cross section of a transition metal's compound, BEB on Hartree–Fock's levels is off by 0.30 Å² (2.0%), but that is too few to judge."], "members": [{"member": "Ru(OH)2", "BEB on Hartree–Fock's levels": 8.44, "BEB on G₀W₀'s levels": 10.4}, {"member": "RuO(OH)2", "note": "The methods disagree on the spin of RuO(OH)2: the singlet is lower in ωB97M-V, by up to 0.05 eV. The relaxed RuO(OH)2 is taken as the triplet in every method.", "BEB on Hartree–Fock's levels": 9.05, "BEB on G₀W₀'s levels": 11.1}, {"member": "RuO2(OH)2", "BEB on Hartree–Fock's levels": 9.61, "BEB on G₀W₀'s levels": 11.8}], "agreement": {"BEB on G₀W₀'s levels against BEB on Hartree–Fock's levels": {"on_each_member's_sign": {"agree": 3, "disagree": 0}, "on_each_pair's_order": {"agree": 3, "disagree": 0}, "mean_difference": 2.07, "mean_absolute_difference_as_percent_of_the_mean_size": 22.9, "mean_absolute_difference_in_changes_between_members_as_percent_of_their_mean_size": 19.7}}}, {"quantity": "the mean static electronic polarisability, in Å³", "methods_and_checks": ["ωB97M-V without its VV10 term, in PySCF, with all electrons in x2c-TZVPPall and diffuse functions. The polarisability is the electronic part alone, from the dipole in small static fields. The check that follows covers only the members that are marked as within it. On 16 measured polarisabilities (of hydrides, halides, three metallocenes and OsO4), ωB97M-V is off by a mean of 0.31 Å³ (3.6%), which passes the limit of 6% that was set beforehand, as do its trends."], "members": [{"member": "Ru(OH)2", "ωB97M-V": 6.92}, {"member": "RuO(OH)2", "note": "The methods disagree on the spin of RuO(OH)2: the singlet is lower in ωB97M-V, by up to 0.05 eV. The relaxed RuO(OH)2 is taken as the triplet in every method.", "ωB97M-V": 7.26}, {"member": "RuO2(OH)2", "ωB97M-V": 7.94}]}]}